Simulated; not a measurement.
{"formula": "Zr", "space_group": "Im-3m", "property": "lattice thermal conductivity", "of": {"temperature_K": 300}, "method": {"name": "harmonic phonons by finite displacements in r²SCAN", "program": "Our DFT code for the forces and phonopy 4.13 for the interpolation, with our own scripts for the force constants and sums", "known_error": "In our tests of r²SCAN, 11 of 136 crystals with a measured structure had an imaginary mode, and in 7 crystals whose lowest mode was at 20i to 73i cm⁻¹, VASP's lay within 9 cm⁻¹ of it."}, "notes": ["The electrons are smeared by 0.15 eV, which weakens any anomaly that comes from the Fermi surface.", "In a metal an imaginary mode can depend on the functional: in our test on a compound without moments, one of about 70i cm⁻¹ in r²SCAN was a real 75 in PBEsol.", "The k-points can move a metal's low modes far: in our tests a denser mesh raised one by half in one metal, and made a large imaginary one real in another.", "The remaining notes are on the crystal's structure and ground state.", "A real form can lie above another if it is made at high pressure or temperature. DFT can also misrank two forms, as r²SCAN puts rutile above anatase, and hcp Co above bcc."], "caution": "Some of these results are doubtful; see the notes after them.", "structure": {"cell": {"a": 3.579}, "sites": [["Zr", "2a", 0, 0, 0]], "relaxed_in": "r²SCAN", "starting_structure": "a calculated one from the Materials Project"}, "values": {"conductivity_W_per_m_K": null}, "ground_state": {"method": "r²SCAN", "program": "our DFT code", "energy_above_hull_meV_per_atom": 131, "magnetic_order": "none"}, "notes_on_the_results": {"notes": ["No conductivity was calculated, since the Boltzmann equation needs every phonon to be real.", "The imaginary modes weren't calculated again with more k-points, although too few can make one where the bands are steep.", "There are imaginary modes at 4 of the 8 wavevectors that were calculated. The lowest calculated mode is 102i cm⁻¹ at N. It moves the atoms mostly across the wavevector. So the crystal, as calculated, would distort at 0 K, unless zero-point motion prevents it. Heat can make such a structure stable, which harmonic phonons can't show.", "The remaining notes are on the crystal's structure and ground state.", "Another structure of this formula, a measured one (COD 9008523) in space group P6_3/mmc, lies 119 meV per atom below the crystal."]}, "run_times": {"this_property": ["Our DFT code, r²SCAN single point, 4 runs: from 5 s (1 atom, 24×24×24 k-mesh) to 30 s (2 atoms, 6,912 k-points) on 4 vCPUs (AMD EPYC), summing to 51 s.", "Our DFT code, r²SCAN single point, 7 runs: from 16 s (2 atoms, 6,912 k-points) to 45 s (4 atoms, 3,456 k-points) on 16 vCPUs (AMD EPYC), summing to 3.8 min.", "phonopy, phonon spectrum and thermal properties from given force constants (1 atom): 1 s on 4 vCPUs (AMD EPYC).", "phonopy, phonon density of states from given force constants (1 atom): 2 s on 4 vCPUs (AMD EPYC).", "Together these used 65 vCPU-minutes."]}}